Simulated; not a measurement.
{"formula": "Ti3Ir2Zn2", "space_group": "Cmmm", "property": "electric field gradients and quadrupole couplings", "method": {"name": "r²SCAN", "program": "dft", "known_error": "These runs use the DFT code's usual PAW data, as the ground state did."}, "notes": ["The gradients are for atoms at rest. Vzz is the tensor's principal value of largest size. A coupling is the size of eQVzz/h, for the isotope's tabulated quadrupole moment Q (Stone, IAEA, INDC(NDS)-0833, 2021). A site's number counts its element's sites in the structure's order.", "Spin–orbit coupling is left out, which can move the gradients at and beside Ir. In our tests it moved some heavy elements' by next to nothing, and Bi's in Bi₂Se₃ by over half.", "The gradients are those of the magnetic state, whose order, uneven filling of the orbitals or slight distortion can give a site a gradient or an asymmetry that the structure's symmetry forbids. Where it makes a site's atoms differ, the largest is given. An NQR line leaves out the hyperfine field of that order, which would split it.", "The remaining notes are on the crystal's structure and ground state.", "r²SCAN can give a metal moments that are too large, or that the real one lacks, and can choose the wrong order."], "caution": "Some of these results are doubtful; see the notes after them.", "values": {"sites": {"Ti1": {"Vzz_1e21_V_per_m2": -0.65, "asymmetry": 0.2, "isotope": "49Ti", "quadrupole_coupling_size_MHz": 3.86, "highest_NQR_line_MHz": 0.823}, "Ti2": {"Vzz_1e21_V_per_m2": 2.47, "asymmetry": 0.81, "isotope": "49Ti", "quadrupole_coupling_size_MHz": 14.7, "highest_NQR_line_MHz": 2.93}, "Ir": {"Vzz_1e21_V_per_m2": 6.5, "asymmetry": 0.24, "Vzz_axis": "along a", "isotope": "191Ir", "quadrupole_coupling_size_MHz": 128, "highest_NQR_line_MHz": 64.7}, "Zn": {"Vzz_1e21_V_per_m2": 7.72, "asymmetry": 0.3, "isotope": "67Zn", "quadrupole_coupling_size_MHz": 22.8, "highest_NQR_line_MHz": 6.71}}}, "structure": {"cell": {"a": 3.845, "b": 18.792, "c": 2.881}, "sites": [["Ti", "2a", 0, 0, 0], ["Ti", "4i", 0, 0.1438, 0], ["Ir", "4j", 0, 0.4247, 0.5], ["Zn", "4j", 0, 0.286, 0.5]], "relaxed_in": "r²SCAN", "starting_structure": "a calculated one from the Alexandria database"}, "ground_state": {"method": "r²SCAN", "program": "dft", "energy_above_hull_meV_per_atom": 96, "magnetic_order": "antiferromagnetic"}, "notes_on_the_results": {"notes": ["By Löwdin's projections in the DFT code, Ir's d orbitals hold 8.04 electrons, and dxy + dx²−y² − (dxz + dyz)/2 − dz² is −0.01, with z along the axis of Vzz. These counts move charge from anions to cations, so they compare only between sites with like neighbours, and to about 0.03 electron. A positive imbalance makes Vzz more positive, but uneven p orbitals, which aren't counted, often outweigh it.", "The gradient at Ir is less sure than the known error says.", "At Ti1, Ti2 and Zn, a coarser mesh of k-points may change the gradient by up to a quarter, or by 0.04 × 10²¹ V/m² where it is small.", "Where the asymmetry is near 1, Vzz's sign and axis say little."]}, "run_times": {"this_property": ["r²SCAN single point with electric field gradients (14 atoms, 900 k-points, spin-polarised): 68 s on 16 vCPUs (Intel Xeon).", "r²SCAN single point with electric field gradients on a coarser k-mesh as a check (14 atoms, 440 k-points, spin-polarised): 36 s on 16 vCPUs (Intel Xeon).", "r²SCAN single point (14 atoms, 480 k-points, spin-polarised): 98 s on 16 vCPUs (Intel Xeon).", "Together these used 54 vCPU-minutes."]}}